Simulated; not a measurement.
{"formula": "Pr(HF)(BF4)2F", "space_group": "P2_1/m", "property": "Bader charges", "method": {"name": "r²SCAN, with Bader's analysis of the density", "program": "our DFT code", "known_error": "In our tests on ten compounds of lanthanides with 4f in the core, our DFT code's charge on the lanthanide was 0.03 to 0.08 e higher than VASP's, and no other element's differed by more."}, "notes": ["Sites are numbered by element in the order of the structure's list, and are given only where an element's atoms differ by 0.05 e or more.", "A Bader charge is not an oxidation state: in a salt it's usually smaller, and in an alloy it also counts how the atoms share the space.", "Our own script averages the atoms' charges, and gives any maximum of the density on a bond between two like atoms of a non-metal or metalloid to those atoms.", "The remaining notes are on the crystal's structure and ground state.", "Pr is calculated as trivalent, with its 4f electrons held in the core, so their moment and levels are left out. Its PAW file is pslibrary's, regenerated with an added f projector that was set by agreement with VASP.", "Pr's filled 4f level can really lie above the anions' bands, and narrow the gap greatly.", "The gap in r²SCAN is usually too narrow, unless a real 4f level lies inside it."], "values": {"mean_charges_e": {"Pr": 2.52, "B": 2.53, "H": 0.77, "F": -0.83}, "charges_of_unlike_sites_e": {"F1": -0.78, "F2": -0.85, "F3": -0.85, "F4": -0.85, "F5": -0.83, "F6": -0.77, "F7": -0.85, "F8": -0.85}, "mean_basin_volumes_Å3": {"Pr": 16.0, "B": 1.0, "H": 0.9, "F": 15.2}}, "structure": {"cell": {"a": 7.192, "b": 5.928, "c": 8.756, "beta": 112.88}, "sites": [["Pr", "2e", 0.2357, 0.25, 0.1582], ["B", "2e", 0.4219, 0.25, 0.8107], ["B", "2e", 0.739, 0.25, 0.5493], ["H", "2e", 0.9453, 0.25, 0.3636], ["F", "2a", 0, 0, 0], ["F", "2e", 0.2809, 0.25, 0.8868], ["F", "2e", 0.33, 0.25, 0.6428], ["F", "2e", 0.5757, 0.25, 0.3959], ["F", "2e", 0.9192, 0.25, 0.525], ["F", "2e", 0.9522, 0.25, 0.2561], ["F", "4f", 0.2695, 0.5575, 0.3605], ["F", "4f", 0.4527, 0.5573, 0.1322]], "relaxed_in": "r²SCAN", "starting_structure": "a calculated one from the Materials Project"}, "ground_state": {"method": "r²SCAN", "program": "our DFT code", "energy_above_hull_meV_per_atom": 0, "magnetic_order_without_4f_moments": "none"}, "run_times": {"this_property": ["Our DFT code, r²SCAN single point with Bader charges (28 atoms, 144 k-points): 22 s on 16 vCPUs (AMD EPYC)."]}}